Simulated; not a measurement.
{"formula": "Ba2PdO2F2", "space_group": "I4/mmm", "property": "a calculation that gave no result", "of": {"calculation": "magnetocrystalline anisotropy", "settings": {"functional": "r2SCAN", "self-consistent": false}}, "method": {"name": "magnetocrystalline anisotropy, for the crystal as relaxed in r²SCAN", "program": "dft"}, "notes": ["The remaining notes are on the crystal's structure and ground state.", "Without a U, r²SCAN can turn an insulating oxide or halide with moments into a metal.", "r²SCAN can give a metal moments that are too large, or that the real one lacks, and can choose the wrong order."], "structure": {"cell": {"a": 4.158, "c": 14.031}, "sites": [["Ba", "4e", 0, 0, 0.3653], ["Pd", "2a", 0, 0, 0], ["O", "4c", 0, 0.5, 0], ["F", "4d", 0, 0.5, 0.25]], "relaxed_in": "r²SCAN", "starting_structure": "a measured one from the Crystallography Open Database"}, "ground_state": {"method": "r²SCAN", "program": "dft", "energy_above_hull_meV_per_atom": 57, "magnetic_order": "ferromagnetic", "kind_of_order_is_decided_in_this_method": false}, "notes_on_the_results": {"notes": ["The anisotropy is not settled, since its moments vanish in this functional."]}, "run_times": {"this_calculation": ["r²SCAN single point with force-theorem magnetic anisotropy, stopped by an error, 3 runs (7 atoms, 486 k-points, spin-polarised): 15 to 22 s each on 16 vCPUs (AMD EPYC), summing to 53 s."]}}